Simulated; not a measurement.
{"property": "how strain changes a hop's barrier", "host": "rutile SnO2", "formula": "SnO2", "defect": "an interstitial Pd", "symbol": "Pd_i", "method": "Plane-wave PAW DFT, in a supercell of 120 sites with one k-point away from Γ, Gaussian smearing of 0.01 eV and no symmetry, at 0 K and without vibrations, dispersion or spin–orbit coupling. The starts are the lowest form and the highest saddle of the lowest path for long-range travel that a search with elastic bands had found in r²SCAN, without strain and with an older build. r²SCAN relaxed the atoms to 0.005 eV/Å without strain, and to 0.01 at each strain of the series. The saddle, to twice those forces, came from a minimum-mode search that tested its curvature and order once but not its ends, and was mostly followed by relaxations across that mode and our own Newton steps along it. HSE06 and PBEsol each moved the atoms again, without strain. Each method has its own lattice and elastic constants, and its cutoff's middle is 570 eV in r²SCAN, 510 eV in HSE06 and 510 eV in PBEsol. Each relaxed cell was searched for lower electronic states. A strained one starts from the unstrained structure and magnetic order, so another form may come lower under strain. Dipoles come from the stress less the perfect supercell's, averaged over the defect's own symmetry. Charged formation energies have Kumagai and Oba's correction, with r²SCAN's static permittivity and its slope in the strain. Their dipoles take the band edge's own slope, in place of the program's estimated offset. A barrier is a plain difference of energies.", "known_error": "This kind missed its check against measurements. The main methods missed five measured migration volumes, all small, by 93% of their mean size on average. Only one was in a host with a gap, germanium, where r²SCAN has the right sign but over twice the size. No saddle's anisotropy was checked. A migration volume can depend on the supercell's size, mostly in oxides and Ge. In r²SCAN a larger supercell changed 13 of 77 migration volumes by over 10% and 0.5 Å³, with a median of 19% among those. Ten of them were among the 32 in oxides, and two among the five in Ge.", "definitions": "Strain and stress are positive in tension. The conventional cell's a lies along x and its b in the plane of x and y, and tensors are listed as xx, yy, zz, yz, xz and xy. The elastic dipole is minus the formation energy's slope in the strain, with the atoms' chemical potentials fixed. The relaxation volume is that energy's slope in the pressure, where 1 Å³ is 6.24 meV/GPa. It's the crystal's change of volume at a fixed number of sites. An atom's listed neighbours are only its nearest, and may leave out bonds that are over about a tenth longer. A charged defect's values depend on where its electrons go, and have the Fermi level tied to the valence band's top unless they name the conduction band. Where a strain splits either edge, dipoles and slopes take its mean. The barrier is the saddle's energy over the lowest form's, which needn't lie beside it, and leaves out the defect's formation. The migration dipole is the saddle's less the mean over the lowest form's orientations, and a positive migration volume means that pressure raises the barrier. Under biaxial strain the crystal is a film on the named plane with a free face, and under uniaxial stress a bar along the named direction with free sides, both by linear elasticity. Slopes are for the printed orientation under each equivalent plane or direction. The series takes at each sign the one that lowers the energy most, as if the defect could turn, and does so for the form and the saddle separately, so it gives the easiest copy of this hop, which needn't be enough for long-range travel. The barrier's slopes hold only while a strain splits the lowest form's orientations by less than kT.", "notes": ["This charge needn't be the stable one at a given Fermi level.", "Without strain, one such path runs only along one line, or any equivalent one, and the search found none as low that spreads further."], "host_crystal": {"space_group": "P4_2/mnm", "a_b_c_Å": {"r²SCAN": [4.76, 4.76, 3.201], "HSE06": [4.755, 4.755, 3.188], "PBEsol": [4.769, 4.769, 3.212]}, "volume_per_atom_Å3": {"r²SCAN": 12.08, "HSE06": 12.01, "PBEsol": 12.18}, "bulk_modulus_GPa": {"r²SCAN": 203, "HSE06": 206, "PBEsol": 187}, "elastic_constants_in_r²SCAN_GPa": {"C11": 255, "C12": 174, "C13": 152, "C33": 437, "C44": 100, "C66": 205}, "band_gap_eV": {"r²SCAN": 1.78, "HSE06": 2.94, "PBEsol": 0.92}, "gap_under_pressure_meV_per_GPa": {"r²SCAN": 53.5, "HSE06": 55.0, "PBEsol": 53.6}}, "lowest_form": {"charge": 2, "net_spin_μB": 0, "structure_in_r²SCAN": {"point_group_within_0.1_Å": "-1", "in_words": "One Pd lies between the sites, with 2 O at 1.96 Å, 2 O at 2.14 Å and 2 Sn at 2.67 Å.", "nearest_atoms_Å": ["Pd 0.00 0.00 0.00", "O -1.06 -1.64 0.00", "O 1.07 1.64 0.00", "O -1.34 0.85 -1.44", "O 1.34 -0.85 1.44", "Sn -2.67 0.01 0.06", "Sn 2.67 -0.01 -0.06"]}, "Bader_charges_and_volumes_in_r²SCAN": "Pd +0.79 e and 12.8 Å³; the perfect host's O -1.31 e and 13.2 Å³; the perfect host's Sn +2.63 e and 9.9 Å³", "elastic_dipole_eV": {"r²SCAN": [15.8, 19.1, 12.4, 1.5, -5.6, -2.6], "HSE06": [16.3, 19.7, 11.6, 1.7, -5.7, -2.9], "PBEsol": [14.1, 17.6, 12.0, 1.4, -5.7, -2.6]}, "relaxation_volume_Å3": {"r²SCAN": 13.1, "HSE06": 13.2, "PBEsol": 13.1}, "relaxation_volume_with_the_Fermi_level_at_the_conduction_band_Å3": {"r²SCAN": 30.2, "HSE06": 30.8, "PBEsol": 30.2}}, "saddle": {"charge": 2, "net_spin_μB": 0, "structure_in_r²SCAN": {"point_group_within_0.1_Å": "-4", "in_words": "One Pd lies between the sites, with 4 O at 2.05 Å and 4 Sn at 2.78 Å.", "nearest_atoms_Å": ["Pd 0.00 0.00 0.00", "O -1.61 1.07 -0.67", "O -1.07 -1.61 0.67", "O 1.61 -1.07 -0.67", "O 1.07 1.61 0.67", "Sn -0.01 2.65 -0.85", "Sn -2.65 -0.01 0.85", "Sn 0.01 -2.65 -0.85", "Sn 2.65 0.01 0.85"]}, "Bader_charges_and_volumes_in_r²SCAN": "Pd +0.73 e and 13.4 Å³", "elastic_dipole_eV": {"r²SCAN": [17.8, 17.8, 9.9, 0.0, 0.0, 0.0], "HSE06": [18.7, 18.7, 9.3, 0.0, 0.0, 0.0], "PBEsol": [15.9, 15.9, 9.3, 0.0, 0.0, 0.0]}, "relaxation_volume_Å3": {"r²SCAN": 12.9, "HSE06": 13.3, "PBEsol": 12.7}, "relaxation_volume_with_the_Fermi_level_at_the_conduction_band_Å3": {"r²SCAN": 30.1, "HSE06": 30.9, "PBEsol": 29.9}}, "hop": {"largest_moves_between_its_ends": "Pd by (0.0, 0.0, -1.6) Å", "barrier_eV": {"r²SCAN": 0.88, "HSE06": 0.88, "PBEsol": 0.87}, "migration_dipole_eV": {"r²SCAN": [0.3, 0.3, -2.5, 0.0, 0.0, 0.0], "HSE06": [0.7, 0.7, -2.3, 0.0, 0.0, 0.0], "PBEsol": [0.0, 0.0, -2.7, 0.0, 0.0, 0.0]}, "migration_volume_Å3": {"r²SCAN": -0.1, "HSE06": 0.2, "PBEsol": -0.4}, "slopes_of_the_barrier": {"meV_per_%_of_biaxial_strain": {"(0 0 1)": {"r²SCAN": -24, "HSE06": -30, "PBEsol": -19}}, "meV_per_%_of_strain_under_uniaxial_stress": {"[1 0 0], [0 1 0]": {"r²SCAN": -5, "HSE06": -6, "PBEsol": -4}}}, "classical_rates_with_an_assumed_prefactor_of_1e13_per_s": {"at_400_°C": {"log10_of_hops_per_s": {"r²SCAN": 6.4, "HSE06": 6.4, "PBEsol": 6.5}, "factor_at_1_GPa_of_pressure": {"r²SCAN": 1.0, "HSE06": 0.98, "PBEsol": 1.0}, "range_of_the_methods_in_decades": 0.1}}}, "agreement_of_the_methods": "Each of the defect's volumes and slopes has 3 methods. Of the 5 that aren't close to zero, they agree on every sign, and their range is a median 4% of the largest size.", "series_in_r²SCAN": {"hydrostatic_pressure": {"volume_change_%": [-1.5, 0.0, 1.5], "pressure_GPa": [3.18, 0.0, -2.92], "lowest_form": {"mean_distance_from_Pd_to_its_4_nearest_O_Å": [2.045, 2.051, 2.055]}, "saddle": {"mean_distance_from_Pd_to_its_4_nearest_O_Å": [2.045, 2.048, 2.051]}, "barrier_eV": [0.873, 0.877, 0.878]}, "biaxial_strain_on_(0 0 1)": {"strain_%": [-2.0, -1.0, 0.0, 1.0, 2.0], "stress_GPa": [-6.9, -3.34, 0.0, 3.11, 6.0], "volume_change_per_unit_strain": 1.31, "lowest_form": {"mean_distance_from_Pd_to_its_4_nearest_O_Å": [2.04, 2.045, 2.051, 2.055, 2.061]}, "saddle": {"mean_distance_from_Pd_to_its_4_nearest_O_Å": [2.044, 2.046, 2.048, 2.05, 2.053]}, "barrier_eV": [0.92, 0.899, 0.877, 0.851, 0.821]}, "uniaxial_stress_along_[1 0 0]_unless_another_is_named": {"strain_%": [-1.0, 0.0, 1.0], "stress_GPa": [-1.27, 0.0, 1.29], "volume_change_per_unit_strain": 0.26, "lowest_form": {"direction": ["[1 0 0]", null, "[0 1 0]"], "mean_distance_from_Pd_to_its_4_nearest_O_Å": [2.048, 2.051, 2.05]}, "saddle": {"mean_distance_from_Pd_to_its_4_nearest_O_Å": [2.048, 2.048, 2.049]}, "barrier_eV": [0.908, 0.877, 0.899]}}, "run_times": ["r²SCAN relaxation and search for lower states of the perfect supercell, in the DFT code (120 atoms): 69 s on 8 vCPUs (AMD EPYC).", "r²SCAN relaxation and search for lower states, in the DFT code (121 atoms): 313 s on 8 vCPUs (AMD EPYC 9755).", "r²SCAN relaxations and searches for lower states under strain of the perfect supercell, in the DFT code, 4 runs (120 atoms): 148 to 257 s each on 8 vCPUs (AMD EPYC, Intel Xeon).", "r²SCAN relaxations and searches for lower states under strain, in the DFT code (121 atoms): 2,676 s on 8 vCPUs (AMD EPYC 9755).", "r²SCAN saddle search and search for lower states, in the DFT code (121 atoms): 784 s on 8 vCPUs (AMD EPYC 9755).", "r²SCAN saddle searches and searches for lower states under strain, in the DFT code (121 atoms): 2,611 s on 8 vCPUs (AMD EPYC 9755).", "HSE06 relaxation and search for lower states of the perfect supercell, in the DFT code (120 atoms): 27 s on one H200.", "HSE06 relaxation and search for lower states, in the DFT code (121 atoms): 33 s on one H100.", "HSE06 saddle search and search for lower states, in the DFT code (121 atoms): 32 s on one H100.", "PBEsol relaxation and search for lower states of the perfect supercell, in the DFT code (120 atoms): 44 s on 8 vCPUs (AMD EPYC).", "PBEsol relaxation and search for lower states, in the DFT code (121 atoms): 106 s on 8 vCPUs (AMD EPYC 9755).", "PBEsol saddle search and search for lower states, in the DFT code (121 atoms): 94 s on 8 vCPUs (AMD EPYC 9755)."]}